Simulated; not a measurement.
{"formula": "DyRu2Ge2", "space_group": "I4/mmm", "property": "orbital make-up of the electronic states", "method": {"name": "r²SCAN, with Löwdin's projections of the states", "program": "our DFT code", "known_error": "In our tests on 61 crystals, our DFT code and VASP agreed within 0.05 eV on a centre and 1 point on a share nine times in ten, but another choice of orbitals often changes a share by 10 to 60% of itself, and typically moves a centre by 0.1 eV, or by 0.3 for an early metal's d and 0.7 for a metal's p."}, "notes": ["Our DFT code projects the states on free atoms' orbitals, made orthogonal by Löwdin's method, and our own script averages over energy, so counts and shares are approximate.", "A shell's centre is the mean energy of the middle 80% of its filled states, over all its element's atoms, and its marks are the means around their 10% and 90% points. Its count includes its share of the bonds, so a formally empty shell has one too.", "Energies are from the Fermi level, and states are counted down to −12 eV, or −17 for Dy 5d, Ge 4s and Ge 4p. A shell may have gaps between its marks, so its centre is a mean and needn't be a level. Weight in a distant band can pull a mark far out, and the centre too.", "Densities of states are of both spins, and are converged to about 5%, except beside narrow peaks and in dips. Those at the Fermi level are averaged over about 0.1 eV, so beside a steep edge they take in its tail.", "The rest of the states lies in shells that aren't named, such as most elements' outer s, or in no orbital, as between the atoms. Most metals' empty p shells aren't projected on, so their neighbours' counts and shares take in part of that weight.", "The d shell of Dy is wide enough to take in part of the neighbours' states, so its weight in the filled states and at the Fermi level can be too high.", "The remaining notes are on the crystal's structure and ground state.", "Dy is calculated as trivalent, with its 4f electrons held in the core, so their moment and levels are left out. Its PAW file is pslibrary's, regenerated with an added f projector that was set by agreement with VASP."], "values": {"filled_shells": {"Dy 5d": {"electrons_per_atom": 1.9, "centre_eV": -2.68, "lower_mark_eV": -7.7, "upper_mark_eV": -0.4}, "Ru 4d": {"electrons_per_atom": 7.5, "centre_eV": -2.25, "lower_mark_eV": -4.7, "upper_mark_eV": -0.6}, "Ge 4s": {"electrons_per_atom": 1.3, "centre_eV": -9.35, "lower_mark_eV": -10.7, "upper_mark_eV": -5.4}, "Ge 4p": {"electrons_per_atom": 2.8, "centre_eV": -3.58, "lower_mark_eV": -6.0, "upper_mark_eV": -1.3}}, "states_at_the_fermi_level_per_eV_per_atom": 0.43, "mean_states_per_eV_per_atom_in_ranges_from_the_fermi_level": {"−1.5 to 0 eV": 0.91, "−0.3 to 0 eV": 0.58, "0 to 0.3 eV": 0.4, "0 to 1.5 eV": 0.37}, "shares_at_the_fermi_level_percent": {"Ru 4d": 53, "Dy 5d": 23, "Ge 4p": 15, "Ge 4s": 3, "the rest": 7}, "states_at_the_fermi_level_per_eV_per_atom_of_its_element": {"Dy 5d": 0.49, "Ru 4d": 0.57, "Ge 4s": 0.029, "Ge 4p": 0.16}}, "structure": {"cell": {"a": 4.236, "c": 9.78}, "sites": [["Dy", "2a", 0, 0, 0], ["Ru", "4d", 0, 0.5, 0.25], ["Ge", "4e", 0, 0, 0.3692]], "relaxed_in": "r²SCAN", "starting_structure": "a calculated one from the Materials Project"}, "ground_state": {"method": "r²SCAN", "program": "our DFT code", "energy_above_hull_meV_per_atom": 0, "magnetic_order_without_4f_moments": "none"}, "notes_on_the_results": {"notes": ["Within 1.5 eV of the Fermi level the density of states, per eV and atom and averaged over about 0.1 eV, is highest (1.22) at −1.35 eV. It stays above half of that from −2.28 to −0.53 eV, which reaches beyond those 1.5 eV. Within 1.5 eV of the Fermi level it is lowest (0.29) at +0.80 eV."]}, "run_times": {"this_property": ["Our DFT code, r²SCAN single point with density of states (5 atoms, 9×9×9 k-mesh, 17×17×17 k-mesh for the density of states): 28 s on 4 vCPUs (AMD EPYC)."]}}